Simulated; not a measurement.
{"formula": "Cu14InGa", "space_group": "P4/mmm", "property": "Bader charges", "method": {"name": "r²SCAN, with Bader's analysis of the density", "program": "our DFT code", "known_error": "In our tests on over 100 crystals, our DFT code's and VASP's mean charges of an element differed by 0.01 e in the median, and by about 0.3 e at most, in perchlorates, where our DFT code's match a calculation with all the electrons."}, "notes": ["Sites are numbered by element in the order of the structure's list, and are given only where an element's atoms differ by 0.05 e or more.", "A Bader charge is not an oxidation state: in a salt it's usually smaller, and in an alloy it also counts how the atoms share the space.", "Our own script averages the atoms' charges, and gives any maximum of the density on a bond between two like atoms of a non-metal or metalloid to those atoms.", "Electrons between the atoms, as in an electride, count as an atom's unless the density has a maximum there."], "values": {"mean_charges_e": {"Cu": -0.05, "In": 0.39, "Ga": 0.24}, "charges_of_unlike_sites_e": {"Cu1": -0.01, "Cu2": -0.02, "Cu3": -0.1, "Cu4": -0.01, "Cu5": -0.05}, "mean_basin_volumes_Å3": {"Cu": 11.9, "In": 15.2, "Ga": 13.2}}, "structure": {"cell": {"a": 5.233, "c": 7.144}, "sites": [["Cu", "1a", 0, 0, 0], ["Cu", "1c", 0.5, 0.5, 0], ["Cu", "2e", 0, 0.5, 0.5], ["Cu", "2f", 0, 0.5, 0], ["Cu", "8r", 0.2548, 0.2548, 0.2387], ["In", "1b", 0, 0, 0.5], ["Ga", "1d", 0.5, 0.5, 0.5]], "relaxed_in": "r²SCAN", "starting_structure": "a calculated one from the Alexandria database"}, "ground_state": {"method": "r²SCAN", "program": "our DFT code", "energy_above_hull_meV_per_atom": 29, "magnetic_order": "none"}, "run_times": {"this_property": ["Our DFT code, r²SCAN single point with Bader charges (16 atoms, 1,134 k-points): 33 s on 16 vCPUs (Intel Xeon)."]}}